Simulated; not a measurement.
{"formula": "USnS4", "space_group": "C2/m", "property": "spin–orbit splittings at the band edges", "method": {"name": "r²SCAN with spin–orbit coupling", "program": "dft", "known_error": "In our tests on 11 semiconductors with no atom heavier than tellurium, r²SCAN's split-off energies were typically 5% under the measured ones (in Carrier and Wei, arXiv:cond-mat/0403409), while its gaps are usually too narrow, and its spin splittings have had only one test against measurement (Sakano et al., arXiv:1205.3005)."}, "notes": ["The bands, and so the gap, were made self-consistent with spin–orbit coupling, with no atom moved.", "The remaining notes are on the crystal's structure and ground state.", "With spin–orbit coupling a gap in r²SCAN+rVV10 is usually too narrow, so it needn't be nearer the real one than the gap without."], "caution": "The crystal's structure or ground state is in some doubt; see the notes after the results.", "values": {"r²SCAN_gap_without_the_coupling_eV": 0.24, "r²SCAN_gap_with_the_coupling_eV": 0.0}, "structure": {"cell": {"a": 13.226, "b": 3.996, "c": 6.954, "beta": 121.94}, "sites": [["U", "2a", 0, 0, 0], ["Sn", "2d", 0, 0.5, 0.5], ["S", "4i", 0.1209, 0, 0.8243], ["S", "4i", 0.3781, 0, 0.7325]], "relaxed_in": "r²SCAN+rVV10", "starting_structure": "a calculated one from the Alexandria database"}, "ground_state": {"method": "r²SCAN+rVV10", "program": "dft", "energy_above_hull_meV_per_atom": 216, "magnetic_order": "none"}, "notes_on_the_results": {"notes": ["With the coupling any gap is under 0.05 eV in this functional, so there are no band edges to tell of.", "HSE06 with the coupling keeps a gap, of 0.56 eV.", "The remaining notes are on the crystal's structure and ground state.", "In r²SCAN+rVV10, a gap as narrow as this crystal's is often half the real one, or less.", "Spin–orbit coupling takes the ground state's density of states at the Fermi level from 0.00 to 0.36 per eV per atom."]}, "run_times": {"this_property": ["r²SCAN single point, 2 runs (6 atoms): 8 s (60 k-points) and 13 s (288 k-points) on 4 vCPUs (Intel Xeon).", "r²SCAN single point with band energies (6 atoms, 135 k-points, bands at 242 k-points): 12 s on 16 vCPUs (Intel Xeon).", "r²SCAN single point with band energies (6 atoms, 135 k-points, bands at 45 k-points): 10 s on 4 vCPUs (Intel Xeon).", "r²SCAN+SOC single point with band energies (6 atoms, 96 k-points, with a search for the band edges over many further k-points): 6 s on 16 vCPUs (AMD EPYC).", "Together these used 6.9 vCPU-minutes."]}}